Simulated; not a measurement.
{"formula": "CsGeCl3", "space_group": "R3m", "property": "cell", "units": {"volume": "Å³ per atom", "a": "Å", "c": "Å"}, "notes": ["A calculated cell leaves out zero-point and thermal expansion, unless its method names them.", "The starting structure is a calculated one from the Materials Project, with 5 atoms in the primitive cell.", "A method without structure_from relaxed the crystal itself. Its time sums all of its runs on this crystal, with any search of magnetic orders. A method with structure_from starts from that ground state, whose runs its time leaves out, and so does one with relaxed_again_from, which then relaxes the crystal by its own method. Runs on elements and free atoms, which many crystals share, are mostly left out too. Machines differ, so like runs' times can differ severalfold. K-points are counted before symmetry."], "caution": "Some of these results are doubtful; see the notes after them.", "calculated": {"the local density approximation": [{"method": "LDA", "program": "our DFT code", "values": {"volume": 27.28, "a": 7.276, "c": 8.924}, "vCPU_hours": 0.037, "longest_run": "Our DFT code, LDA relaxation (5 atoms, 250 k-points, 5 steps): 7 s on 4 vCPUs (AMD EPYC)"}], "GGAs": [{"method": "AM05", "program": "VASP 6.6.1", "values": {"volume": 33.19, "a": 7.731, "c": 9.618}}, {"method": "BLYP", "program": "our DFT code", "caution": "Some of these results are doubtful; see the notes after them.", "values": {"volume": 39.91, "a": 7.797, "c": 11.372}, "vCPU_hours": 0.066, "longest_run": "Our DFT code, BLYP relaxation (5 atoms, 54 k-points, 10 steps): 36 s on 4 vCPUs (Intel Xeon)"}, {"method": "PBE", "program": "VASP 6.6.1", "values": {"volume": 33.89, "a": 7.751, "c": 9.771}}, {"method": "PBE", "program": "our DFT code", "values": {"volume": 33.98, "a": 7.762, "c": 9.768}, "vCPU_hours": 0.027, "longest_run": "Our DFT code, PBE relaxation (5 atoms, 54 k-points, 6 steps): 6 s on 4 vCPUs (AMD EPYC)"}, {"method": "PBEsol", "program": "our DFT code", "values": {"volume": 29.94, "a": 7.504, "c": 9.207}, "vCPU_hours": 0.026, "longest_run": "Our DFT code, PBEsol relaxation (5 atoms, 54 k-points, 5 steps): 5 s on 4 vCPUs (AMD EPYC)"}, {"method": "PBEsol", "program": "VASP 6.6.1", "values": {"volume": 30.44, "a": 7.546, "c": 9.26}}, {"method": "revPBE", "program": "our DFT code", "caution": "Some of these results are doubtful; see the notes after them.", "values": {"volume": 43.09, "a": 7.834, "c": 12.159}, "vCPU_hours": 0.038, "longest_run": "Our DFT code, revPBE relaxation (5 atoms, 54 k-points, 12 steps): 9 s on 4 vCPUs (AMD EPYC)"}, {"method": "RPBE", "program": "our DFT code", "caution": "Some of these results are doubtful; see the notes after them.", "values": {"volume": 44.0, "a": 7.863, "c": 12.325}, "vCPU_hours": 0.04, "longest_run": "Our DFT code, RPBE relaxation (5 atoms, 54 k-points, 13 steps): 10 s on 4 vCPUs (AMD EPYC)"}], "GGAs with dispersion forces": [{"method": "BEEF-vdW", "program": "VASP 6.6.1", "values": {"volume": 35.47, "a": 7.85, "c": 9.97}}, {"method": "optB86b-vdW", "program": "VASP 6.6.1", "values": {"volume": 30.74, "a": 7.552, "c": 9.337}}, {"method": "optB88-vdW", "program": "VASP 6.6.1", "values": {"volume": 31.09, "a": 7.572, "c": 9.391}}, {"method": "PBE+D3", "program": "our DFT code", "values": {"volume": 31.2, "a": 7.583, "c": 9.4}, "vCPU_hours": 0.036, "longest_run": "Our DFT code, PBE+D3 single point with band energies (5 atoms, 54 k-points, bands at 69 k-points): 6 s on 4 vCPUs (AMD EPYC)"}, {"method": "rev-vdW-DF2", "program": "VASP 6.6.1", "values": {"volume": 31.05, "a": 7.572, "c": 9.379}}, {"method": "revPBE+D3", "program": "our DFT code", "values": {"volume": 32.35, "a": 7.675, "c": 9.513}, "vCPU_hours": 0.038, "longest_run": "Our DFT code, revPBE+D3 single point with band energies (5 atoms, 54 k-points, bands at 69 k-points): 6 s on 4 vCPUs (AMD EPYC)"}, {"method": "rVV10", "program": "VASP 6.6.1", "values": {"volume": 30.42, "a": 7.526, "c": 9.303}}, {"method": "vdW-DF-cx", "program": "VASP 6.6.1", "values": {"volume": 30.77, "a": 7.561, "c": 9.322}}, {"method": "vdW-DF2", "program": "VASP 6.6.1", "values": {"volume": 33.9, "a": 7.75, "c": 9.776}}, {"method": "vdW-DF3-opt2", "program": "VASP 6.6.1", "values": {"volume": 30.52, "a": 7.535, "c": 9.31}}], "meta-GGAs": [{"method": "LAK", "program": "VASP 6.6.1", "values": {"volume": 32.69, "a": 7.711, "c": 9.522}}, {"method": "MS2", "program": "VASP 6.6.1", "values": {"volume": 32.35, "a": 7.697, "c": 9.459}}, {"method": "revTPSS", "program": "VASP 6.6.1", "values": {"volume": 33.21, "a": 7.781, "c": 9.5}}, {"method": "r²SCAN", "program": "our DFT code", "values": {"volume": 32.4, "a": 7.682, "c": 9.51}, "vCPU_hours": 0.031, "longest_run": "Our DFT code, r²SCAN single point with band energies (5 atoms, 54 k-points, bands at 69 k-points): 7 s on 4 vCPUs (AMD EPYC)"}, {"method": "r²SCAN", "program": "VASP 6.6.1", "values": {"volume": 32.63, "a": 7.707, "c": 9.517}}, {"method": "r²SCAN", "program": "ABINIT 10.8.3", "values": {"volume": 32.87, "a": 7.743, "c": 9.498}}, {"method": "r²SCAN+D3", "program": "our DFT code", "values": {"volume": 31.33, "a": 7.613, "c": 9.364}, "vCPU_hours": 0.052, "longest_run": "Our DFT code, r²SCAN+D3 relaxation (5 atoms, 54 k-points, 5 steps): 25 s on 4 vCPUs (Intel Xeon)"}, {"method": "r²SCAN+D4", "program": "our DFT code", "values": {"volume": 31.88, "a": 7.654, "c": 9.425}, "vCPU_hours": 0.057, "longest_run": "Our DFT code, r²SCAN+D4 relaxation (5 atoms, 54 k-points, 6 steps): 28 s on 4 vCPUs (Intel Xeon)"}, {"method": "r²SCAN+rVV10", "program": "our DFT code", "values": {"volume": 30.77, "a": 7.573, "c": 9.294}, "vCPU_hours": 0.039, "longest_run": "Our DFT code, r²SCAN+rVV10 single point with band energies (5 atoms, 54 k-points, bands at 69 k-points): 9 s on 4 vCPUs (AMD EPYC)"}, {"method": "r²SCAN-L", "program": "VASP 6.6.1", "values": {"volume": 32.19, "a": 7.664, "c": 9.491}}, {"method": "SCAN", "program": "VASP 6.6.1", "values": {"volume": 31.59, "a": 7.623, "c": 9.414}}], "hybrid functionals": [{"method": "B3LYP", "program": "our DFT code", "caution": "Some of these results are doubtful; see the notes after them.", "values": {"volume": 38.3, "a": 7.691, "c": 11.215}, "vCPU_hours": 0.28, "longest_run": "Our DFT code, B3LYP relaxation (5 atoms, 32 k-points, 9 steps): 32 s on 16 vCPUs (Intel Xeon)"}, {"method": "HSE06", "program": "our DFT code", "values": {"volume": 34.01, "a": 7.806, "c": 9.665}, "vCPU_hours": 0.22, "longest_run": "Our DFT code, HSE06 relaxation (5 atoms, 32 k-points, 6 steps): 34 s on 16 vCPUs (AMD EPYC)"}, {"method": "HSE06", "program": "VASP 6.6.1", "values": {"volume": 33.86, "a": 7.793, "c": 9.658}}, {"method": "HSE06+D3", "program": "our DFT code", "values": {"volume": 30.82, "a": 7.573, "c": 9.308}, "vCPU_hours": 0.17, "longest_run": "Our DFT code, HSE06+D3 relaxation (5 atoms, 32 k-points, 3 steps): 16 s on 16 vCPUs (Intel Xeon)"}, {"method": "HSEsol", "program": "our DFT code", "values": {"volume": 31.16, "a": 7.62, "c": 9.294}, "vCPU_hours": 0.36, "longest_run": "Our DFT code, HSEsol relaxation (5 atoms, 32 k-points, 6 steps): 51 s on 16 vCPUs (Intel Xeon)"}, {"method": "PBE0", "program": "our DFT code", "values": {"volume": 33.98, "a": 7.806, "c": 9.658}, "vCPU_hours": 0.14, "longest_run": "Our DFT code, PBE0 relaxation (5 atoms, 32 k-points, 6 steps): 17 s on 16 vCPUs (AMD EPYC)"}, {"method": "r²SCAN0", "program": "our DFT code", "values": {"volume": 32.79, "a": 7.772, "c": 9.402}, "vCPU_hours": 0.14, "longest_run": "Our DFT code, r²SCAN0 relaxation (5 atoms, 32 k-points, 6 steps): 17 s on 16 vCPUs (AMD EPYC)"}, {"method": "r²SCANh", "program": "our DFT code", "values": {"volume": 32.74, "a": 7.723, "c": 9.508}, "vCPU_hours": 0.17, "longest_run": "Our DFT code, r²SCANh relaxation (5 atoms, 32 k-points, 4 steps): 23 s on 16 vCPUs (Intel Xeon)"}]}, "without_a_value": [{"methods": ["OFR2 in VASP"], "why": "Our set-up doesn't run it."}], "notes_on_the_results": {"notes_on_several_methods": [{"methods": ["BLYP", "revPBE", "RPBE", "B3LYP"], "note": "Its relaxation moved far from the starting structure, so its bonding may differ from the real crystal's."}]}}